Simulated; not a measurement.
{"formula": "LaNb7O19", "space_group": "P321", "property": "core-level binding energy in X-ray photoemission", "of": {"line": "O 1s"}, "method": {"name": "HSE06 without the valence electrons' spin–orbit coupling, with a core electron taken out of one atom in a supercell of 162 atoms, and the valence electrons relaxed (ΔSCF)", "program": "dft", "known_error": "In our tests without moments, this calculation in HSE06 missed 25 measured lines of B to Ti by 0.45 eV on average, mostly on the low side."}, "notes": ["The hole leaves the supercell charged. The DFT code adds 0.23 eV for its periodic images, with the electrons' permittivity of 5.8 to 6.0 that it gives in r²SCAN.", "Counted from the valence band's top, an energy tells as much of that top as of the atom's charge, and a spectrum that is counted from the Fermi level would lie higher.", "The sites of O are numbered as the structure lists them, and a value without a site is the mean over its atoms.", "The energies are the calculation's own, with no measured line to set their scale. In the supercell, the DFT code's search for a lower state of the electrons was off. Satellites, vibrations and surfaces are left out.", "The remaining notes are on the crystal's structure and ground state.", "The gap in r²SCAN is typically 20 to 30% too narrow, by our tests."], "structure": {"cell": {"a": 6.255, "c": 20.11}, "sites": [["La", "2d", "1/3", "2/3", 0.1537], ["Nb", "2d", "1/3", "2/3", 0.8414], ["Nb", "3e", 0.6448, 0, 0], ["Nb", "3f", 0.359, 0, 0.5], ["Nb", "6g", 0.0004, 0.359, 0.3124], ["O", "2d", "1/3", "2/3", 0.0226], ["O", "2d", "1/3", "2/3", 0.2854], ["O", "2d", "1/3", "2/3", 0.511], ["O", "2d", "1/3", "2/3", 0.6821], ["O", "3e", 0.2429, 0, 0], ["O", "3f", 0.757, 0, 0.5], ["O", "6g", -0.0002, 0.7546, 0.6927], ["O", "6g", 0.0347, 0.4133, 0.4032], ["O", "6g", 0.0537, 0.4287, 0.7907], ["O", "6g", 0.0575, 0.6206, 0.9058]], "relaxed_in": "r²SCAN", "starting_structure": "a measured one from the Crystallography Open Database"}, "values": {"binding_energy_from_the_valence_band_top_eV": 526.62, "binding_energy_from_the_valence_band_top_by_site_eV": {"O1": 527.18, "O2": 527.0, "O3": 526.53, "O4": 526.59, "O5": 526.82, "O6": 526.2, "O7": 526.35, "O8": 526.53, "O9": 526.69, "O10": 526.73}, "counted_from": "the valence band's top"}, "ground_state": {"method": "r²SCAN", "program": "dft", "energy_above_hull_meV_per_atom": 0, "magnetic_order": "none"}, "notes_on_the_results": {"notes": ["The same calculation in plain r²SCAN gives a mean of 527.94 eV. Part of that difference is the core's own, and alike in all of the element's crystals."]}, "run_times": {"this_property": ["HSE06 single point (54 atoms, 12 k-points): 65 s on 16 vCPUs (AMD EPYC).", "r²SCAN DFPT permittivity and Born charges with their ground state (54 atoms, 36 k-points, further k-points of its own for the field's response): 61 s on 16 vCPUs (AMD EPYC).", "pydefect, image-charge correction: 2 s on 4 vCPUs (Intel Xeon).", "HSE06 ΔSCF core-level binding energy from a ground state and a spin-polarised core-hole run, 10 runs (162 atoms, 4 k-points): 45 min to 4.0 h each on 32 vCPUs, summing to 20 h.", "r²SCAN single point (54 atoms, 12 k-points): 20 s on 4 vCPUs (AMD EPYC).", "r²SCAN ΔSCF core-level binding energy from a ground state and a spin-polarised core-hole run, 10 runs (162 atoms, 4 k-points): 3.5 to 8.9 min each on 16 vCPUs (AMD EPYC), summing to 55 min.", "Together these used 666 vCPU-hours."]}}